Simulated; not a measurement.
{"material": "amorphous Ge₂₈As₂₃Te₃₀Se₁₉", "family": "infrared chalcogenide glasses", "design": {"base": "As", "second": "Se", "second_percent": 19, "third": "Ge", "third_percent": 28, "fourth": "Te", "fourth_percent": 30}, "nominal_atomic_percent": {"As": 23.0, "Ge": 28.0, "Se": 19.0, "Te": 30.0}, "method": "One cell of this glass, which learned potentials quenched from the melt and DFT then relaxed. One cell's values scatter about the glass's. The melts were cooled under a load, which was chosen to bring six trial glasses near their measured densities. So fast a quench leaves more disorder than a real glass has, and the composition may really crystallise or unmix. VASP then calculated the cells in r²SCAN+rVV10 at one k-point, without spin. A cell counts as relaxed if no force is over 0.15 eV/Å. A learned potential proposes how the ions follow a strain or a field, and directions in which it slides are pinned. That can leave one cell's modulus a fifth too high. The moduli are Voigt's averages, an upper bound. Neighbours are counted within 0.4 Å of the sum of their covalent radii but not across four-membered rings, and their means are over the atoms. The mean bond length averages each kind of bond's median. The formation energy is from the elements' crystals and molecules, whose runs had their own cutoff and k-meshes, with no correction. The electrons' responses are plain r²SCAN's. The spectrum is of independent electrons on a finer mesh, with the empty bands raised by HSE06's shift. Tauc's line is fitted where α is 100,000 to 400,000 per cm. The index is at 1550 nm, from that spectrum alone. The index leaves out the defects' absorption, below the Tauc gap or under 0.25 eV in r²SCAN. A nearly gapless cell's index can be a fifth from the others'.", "check_against_measurements": {"summary": "Against measurements on chalcogenide films and glasses, this method's mean error, and its root-mean-square error in a change, were: density 3% low and 4% (32 cases, and 1 with no value); Young's modulus 14% low and 20% (32 cases); index 7% high and 11% (18 cases); dielectric constant κ 4% high and 24% (8 cases, and 2 with no value); Tauc gap 22% low and 29% (27 cases). Over amorphous materials of all sorts, they were 1% high and 2% for 50 bond lengths, and 1% high and 13% for 53 coordination numbers. Between like materials the Tauc gap did no better than predicting no change. There were too few cases to judge dielectric constant κ. No formation energy or thermal conductivity was compared.", "properties": {"density": {"bar": "met", "least_change_taken_as_resolved": "10%"}, "Young's modulus": {"bar": "missed, with an error in a change of 20%, against a bar of 13% and 44% for predicting no change", "least_change_taken_as_resolved": "22%"}, "refractive index": {"bar": "missed, with an error in a change of 11%, against a bar of 3.5% and 22% for predicting no change", "least_change_taken_as_resolved": "13%"}, "mean bond length": {"bar": "missed, with an error in a change of 2.7% among films, against a bar of 2% and 22% for predicting no change", "least_change_taken_as_resolved": "4%"}, "mean coordination number": {"bar": "missed, with an error in a change of 13% (15% among films), against a bar of 10% and 69% for predicting no change", "least_change_taken_as_resolved": "17%"}}, "failed": {"Tauc gap, between like materials": "an error in a change of 29%, against a bar of 9% and 24% for predicting no change"}}, "doubts": ["Its gap in r²SCAN is under 0.25 eV on the spectrum's finer mesh, and defect levels often inflate such a cell's ε∞, which here is 13.2."], "atoms_in_the_cell": {"As": 22, "Ge": 27, "Se": 18, "Te": 29}, "density_g_per_cm3": 5.064, "youngs_modulus_gpa": 22.879, "mean_coordination": 2.812, "mean_bond_length_angstrom": 2.557, "formation_energy_ev_per_atom": 0.016, "static_dielectric_constant": 20.781, "refractive_index": 4.023, "tauc_gap_ev": 0.68, "bulk_modulus_gpa": 18.048, "shear_modulus_gpa": 8.877, "electronic_dielectric_constant": 13.24, "hse06_gap_between_levels_at_gamma_ev": 0.565, "failures": [], "structure_from_the_learned_potential": {"cubic_cell_side_angstrom": 14.16, "positions_angstrom": {"As": [[8.287, 2.915, 12.991], [6.199, 1.926, 12.143], [13.18, 0.387, 2.909], [1.309, 3.042, 0.714], [7.783, 3.294, 6.795], [5.525, 3.205, 10.178], [12.114, 10.28, 12.157], [11.054, 12.456, 11.596], [8.859, 4.927, 11.701], [2.507, 2.025, 2.578], [9.252, 10.324, 7.035], [2.012, 10.474, 2.789], [10.837, 13.936, 3.307], [11.578, 13.234, 13.887], [5.184, 11.846, 10.34], [5.867, 4.221, 3.831], [5.707, 7.261, 10.172], [5.531, 4.098, 6.249], [9.45, 11.119, 3.111], [9.411, 8.126, 5.986], [4.461, 10.104, 8.713], [8.466, 5.328, 8.018]], "Ge": [[1.518, 7.209, 3.426], [13.735, 7.047, 7.847], [0.705, 0.991, 13.547], [4.765, 3.334, 13.684], [9.409, 1.522, 2.208], [2.37, 7.55, 11.811], [8.633, 11.128, 0.634], [1.975, 10.944, 12.728], [12.097, 6.493, 4.157], [11.047, 11.446, 5.724], [4.111, 11.481, 5.365], [7.555, 8.766, 10.836], [3.506, 4.205, 3.287], [7.344, 12.073, 3.853], [3.537, 6.754, 6.923], [0.14, 12.981, 4.406], [12.404, 5.889, 10.954], [5.503, 6.769, 3.964], [7.044, 5.156, 10.058], [10.404, 8.512, 12.051], [1.389, 4.336, 9.487], [6.246, 14.061, 1.19], [8.926, 8.768, 3.653], [2.448, 9.178, 9.819], [7.056, 1.983, 8.71], [9.013, 5.753, 1.437], [13.518, 3.53, 2.108]], "Se": [[7.082, 3.886, 0.7], [9.62, 8.153, 9.807], [13.101, 8.006, 5.716], [4.111, 1.226, 0.855], [12.878, 13.711, 10.574], [7.473, 11.15, 10.425], [11.715, 6.839, 13.096], [3.42, 5.403, 8.956], [12.944, 8.033, 9.814], [8.257, 8.43, 13.116], [3.26, 9.315, 4.479], [1.609, 8.361, 7.637], [7.25, 7.545, 2.336], [13.721, 4.675, 7.981], [1.33, 8.775, 13.593], [10.84, 7.737, 2.562], [13.674, 5.957, 2.342], [1.098, 11.038, 10.511]], "Te": [[8.972, 13.852, 0.024], [8.887, 4.178, 3.702], [4.583, 10.92, 12.733], [1.312, 1.736, 9.517], [11.455, 10.586, 0.512], [2.665, 12.97, 3.593], [1.948, 5.172, 5.27], [12.767, 11.416, 7.853], [6.833, 11.085, 6.192], [7.053, 7.189, 6.633], [5.708, 0.125, 7.549], [11.37, 3.179, 0.745], [5.637, 11.508, 1.951], [10.396, 3.552, 10.072], [10.255, 14.002, 5.823], [3.945, 1.979, 6.516], [9.153, 0.997, 9.838], [4.757, 6.717, 12.542], [0.669, 12.604, 0.182], [13.62, 10.615, 3.709], [13.827, 2.394, 4.444], [14.031, 13.654, 6.914], [7.059, 0.515, 3.696], [0.823, 5.315, 11.89], [10.985, 4.616, 5.458], [3.394, 6.269, 1.682], [12.553, 1.489, 12.359], [2.785, 11.839, 7.597], [2.676, 1.182, 11.812]]}}, "structure_relaxed_by_dft": {"cubic_cell_side_angstrom": 14.199, "positions_angstrom": {"As": [[8.153, 3.061, 13.236], [6.203, 1.936, 12.184], [13.139, 0.366, 2.883], [1.231, 3.099, 0.735], [7.828, 3.276, 6.836], [5.542, 3.216, 10.223], [12.244, 10.22, 12.235], [11.168, 12.389, 11.557], [8.96, 4.794, 11.715], [2.44, 2.12, 2.586], [9.343, 10.455, 7.131], [1.988, 10.607, 2.786], [10.748, 14.012, 3.223], [11.562, 13.203, 13.88], [5.12, 11.844, 10.319], [5.965, 4.172, 3.793], [5.764, 7.268, 10.232], [5.598, 4.152, 6.227], [9.485, 11.199, 3.203], [9.524, 8.233, 6.118], [4.408, 10.067, 8.722], [8.495, 5.317, 8.065]], "Ge": [[1.577, 7.322, 3.421], [13.801, 6.959, 7.863], [0.656, 0.997, 13.691], [4.321, 3.186, 13.399], [9.383, 1.621, 2.047], [2.416, 7.588, 11.879], [8.702, 11.079, 0.715], [1.909, 10.977, 12.76], [12.172, 6.525, 4.18], [11.112, 11.585, 5.692], [4.147, 11.476, 5.36], [7.593, 8.797, 10.891], [3.557, 4.234, 3.325], [7.305, 12.04, 3.869], [3.552, 6.87, 6.87], [0.095, 13.106, 4.507], [12.468, 5.8, 10.998], [5.514, 6.71, 3.964], [7.102, 5.137, 10.124], [10.502, 8.496, 12.075], [1.545, 4.355, 9.573], [6.259, 13.909, 1.101], [9.034, 8.822, 3.761], [2.41, 9.162, 9.872], [7.006, 1.94, 8.707], [8.962, 5.819, 1.385], [13.464, 3.554, 2.124]], "Se": [[6.918, 4.574, 0.451], [9.657, 8.189, 9.843], [13.278, 7.988, 5.741], [4.211, 1.413, 1.008], [13.022, 13.68, 10.623], [7.424, 11.175, 10.45], [11.774, 6.802, 13.135], [3.497, 5.507, 8.951], [12.91, 7.942, 9.785], [8.361, 8.527, 13.16], [3.418, 9.308, 4.305], [1.547, 8.414, 7.676], [7.324, 7.59, 2.442], [13.888, 4.574, 8.051], [1.365, 8.799, 13.684], [10.983, 7.894, 2.662], [13.7, 5.966, 2.345], [1.052, 11.047, 10.532]], "Te": [[8.934, 13.764, 14.089], [9.112, 4.017, 3.62], [4.519, 10.925, 12.72], [1.63, 1.731, 9.604], [11.563, 10.555, 0.536], [2.65, 13.059, 3.648], [1.957, 5.285, 5.272], [12.831, 11.551, 7.91], [6.909, 11.118, 6.292], [7.167, 7.261, 6.747], [5.641, 0.15, 7.397], [11.382, 3.134, 0.692], [5.722, 11.363, 1.847], [10.356, 3.295, 10.047], [10.195, 14.132, 5.755], [3.925, 2.121, 6.504], [9.03, 0.834, 9.911], [4.803, 6.749, 12.595], [0.674, 12.602, 0.263], [13.659, 10.708, 3.879], [13.604, 2.393, 4.447], [13.989, 13.868, 6.996], [6.951, 0.417, 3.599], [0.9, 5.353, 11.952], [10.96, 4.808, 5.595], [3.497, 6.312, 1.713], [12.604, 1.434, 12.356], [2.726, 11.754, 7.566], [2.762, 1.098, 12.039]]}}, "run_times": ["melt and quench on a learned NEP in LAMMPS, and an anneal on PET-MAD-S 1.6, 6 runs (96 to 104 atoms): 970 to 1,148 s each on 4 vCPUs (AMD EPYC).", "r²SCAN+rVV10 relaxation in VASP, 6 runs (96 to 104 atoms): 330 to 967 s each on 16 vCPUs (AMD EPYC, Intel Xeon).", "r²SCAN response to a field in VASP, 4 runs (96 to 104 atoms): 1,526 to 2,814 s each on 16 vCPUs (AMD EPYC, Intel Xeon).", "r²SCAN+rVV10 force constants in VASP, 4 runs (96 to 104 atoms): 473 to 683 s each on 16 vCPUs (AMD EPYC, Intel Xeon).", "r²SCAN+rVV10 elastic constants in VASP, 6 runs (96 to 104 atoms): 668 to 1,226 s each on 16 vCPUs (AMD EPYC, Intel Xeon).", "HSE06 levels in VASP, 4 runs (96 to 104 atoms): 202 to 267 s each on 16 vCPUs (AMD EPYC, Intel Xeon).", "r²SCAN optical spectrum in VASP, 4 runs (96 to 104 atoms): 410 to 936 s each on 16 vCPUs (AMD EPYC, Intel Xeon)."]}